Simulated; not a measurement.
{"formula": "Ag2In2GeS6", "space_group": "Cc", "property": "vacancy", "of": {"defect": "In vacancy", "site": ["In", "4a", 0.0192, 0.4062, 0.3017], "charge": 0}, "method": {"name": "r²SCAN supercell, relaxed in a fixed cell", "program": "dft", "known_error": "In 25 pure metals the vacancy's energy was 0.3 eV from the measured one on average and up to 1.1 eV off, and five vacancies other than O's in compounds with a gap were 0.2 to 1.1 eV too low; no alloy or metallic compound was checked, and of magnetic compounds only two oxides, whose O vacancies were 0.3 and 0.9 eV too high."}, "notes": ["It is in a supercell of 66 atoms that repeats every 12.3 Å.", "In the compound the chemical potential of In is at most its element's, and wherever it is lower, the vacancy costs less by as much.", "Only the neutral defect was calculated, though in a crystal with a gap a charged one may cost less.", "An element's sites are numbered in the order in which the structure lists them.", "The remaining notes are on the crystal's structure and ground state.", "r²SCAN puts Cu's and Ag's filled d levels too high, so such a compound's gap is typically 0.6 to 1.1 eV too narrow, and can close."], "caution": "The crystal's structure or ground state is in some doubt; see the notes after the results.", "values": {"formation_energy_with_its_atom_put_in_its_element_eV": 4.26, "the_same_with_no_atom_moved_eV": 5.62, "element_as": "tetragonal In (space group I4/mmm)", "change_of_net_moment_muB": 1.0}, "structure": {"cell": {"a": 12.338, "b": 7.255, "c": 12.313, "beta": 109.51}, "sites": [["Ag", "4a", 0, 0.0888, 0], ["Ag", "4a", 0.1991, 0.2845, 0.6499], ["In", "4a", 0.0192, 0.4062, 0.3017], ["In", "4a", 0.3398, 0.0652, 0.9984], ["Ge", "4a", 0.2724, 0.235, 0.2431], ["S", "4a", 0.0085, 0.2613, 0.4812], ["S", "4a", 0.1985, 0.0065, 0.8007], ["S", "4a", 0.2005, 0.2579, 0.0542], ["S", "4a", 0.2207, 0.4841, 0.3175], ["S", "4a", 0.3929, 0.2243, 0.6142], ["S", "4a", 0.4608, 0.2405, 0.2961]], "relaxed_in": "r²SCAN", "starting_structure": "a calculated one from the Materials Project"}, "ground_state": {"method": "r²SCAN", "program": "dft", "energy_above_hull_meV_per_atom": 0, "magnetic_order": "none"}, "notes_on_the_results": {"notes": ["Of the sites that DFT relaxed, the cheapest is In1.", "Relaxing moves the nearest atoms: 4 S by between 0.75 Å inwards and 0.38 Å outwards. The distances that shorten by 0.4 Å or more, to under 3.6 Å, are 1 S–S from 3.98 to 2.09 Å, 1 Ag–S from 3.47 to 2.61 Å, 1 Ag–S from 4.05 to 3.10 Å, 1 In–S from 3.69 to 3.24 Å, 1 Ge–S from 4.17 to 3.25 Å and 1 S–S from 4.09 to 3.53 Å. One further Ag atom moves by 1.0 Å.", "The crystal's gap in r²SCAN is 1.38 eV, and the vacancy leaves 1.0 empty states in it, about 0.3 eV above the valence band. Its filled levels lie up to about 0.1 eV above the valence band.", "A learned potential (PET-OMat) gave DFT its first guesses, and looked for other minima only at other sites. 16 further starting structures for DFT had a new bond between two of the vacancy's anions, or one anion moved into the empty site. One of the first kind gave the lowest form. Also relaxed: In2 from its first guess, 0.05 eV higher (its largest move is S's 1.06 Å and its shortest new contact is S–S at 2.09 Å); In1 from a starting structure with bonded anions, 0.19 eV higher (its largest move is S's 1.24 Å and its shortest new contact is S–S at 2.09 Å); In1 from its first guess, 0.23 eV higher (its largest move is S's 1.44 Å and its shortest new contact is S–S at 2.09 Å); In2 from a pushed guess, 0.27 eV higher; In2 from a starting structure with bonded anions, 0.36 eV higher; In2 from a starting structure with an anion in the empty site, 0.37 eV higher; In1 from a starting structure with an anion in the empty site, 0.39 eV higher; In2 from a starting structure with bonded anions, 0.43 eV higher; In1 from a starting structure with an anion in the empty site, 0.54 eV higher; In1 from a starting structure with an anion in the empty site, 0.62 eV higher; In2 from a starting structure with an anion in the empty site, 0.67 eV higher; In2 from the undistorted crystal, 0.79 eV higher; and 1 more.", "The remaining notes are on the crystal's structure and ground state.", "Learned potentials relaxed some other structures of this formula and put them higher, and DFT didn't calculate them, so one may still be lower."]}, "run_times": {"this_property": ["The learned potential PET-OMat, relaxations of a supercell with a vacancy (65 atoms, 2 defect positions): 87 s on 16 vCPUs (AMD EPYC).", "r²SCAN relaxation in a fixed cell, 43 runs (5 k-points): from 45 s (65 atoms, 10 steps) to 3.6 min (65 atoms, 15 steps) on 16 vCPUs (Intel Xeon), summing to 87 min.", "r²SCAN single point, 51 runs (65 atoms, spin-polarised): from 36 s to 2.9 min (both of those: 5 k-points) on 16 vCPUs (Intel Xeon), summing to 59 min.", "r²SCAN single point, 2 runs (22 atoms): 25 s (15 k-points) and 41 s (36 k-points) on 4 vCPUs (Intel Xeon).", "Together these used 39 vCPU-hours.", "Its runs, timed or not, include those on the perfect crystal, but not any shared ones behind its element's energy."]}}